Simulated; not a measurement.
{"formula": "NaLiB2N2H10", "space_group": "P-1", "property": "elastic stiffness", "method": {"name": "r²SCAN, from the stresses under strains of about 1% with the atoms relaxed, at 0 K", "program": "dft", "known_error": "In our tests of r²SCAN on semiconductors and insulators without moments, the bulk modulus was typically 6% from the measured one (167 crystals), and the shear modulus 4%, mostly too high (57)."}, "notes": ["The constants are the independent ones, in Voigt's notation, with x along a and y in the plane of a and b.", "The first three moduli are a polycrystal's, as Hill's means of Reuss's and Voigt's bounds, and they give the sound speeds and the Debye temperature. The hydrostatic bulk modulus is a single crystal's, in the limit of zero pressure. The minimum conductivity is Cahill's estimate of what vibrations alone would carry in the same solid fully disordered, at high temperature, and isn't the crystal's.", "An elastically stable crystal can still have unstable vibrations.", "The remaining notes are on the crystal's structure and ground state.", "The gap in r²SCAN is typically 20 to 30% too narrow, by our tests."], "caution": "Some of these results are doubtful; see the notes after them.", "structure": {"cell": {"a": 5.056, "b": 7.147, "c": 8.777, "alpha": 102.55, "beta": 101.36, "gamma": 109.6}, "sites": [["Na", "2i", 0.1476, 0.268, 0.4813], ["Li", "2i", 0.4907, 0.061, 0.8697], ["B", "2i", -0.0366, 0.8717, 0.2478], ["B", "2i", 0.3551, 0.6894, 0.6967], ["N", "2i", 0.1078, 0.7573, 0.1429], ["N", "2i", 0.4883, 0.2214, 0.1163], ["H", "2i", 0.0452, 0.9756, 0.7941], ["H", "2i", -0.0232, 0.6825, 0.0262], ["H", "2i", 0.0974, 0.5725, 0.6704], ["H", "2i", 0.1159, 0.9365, 0.3904], ["H", "2i", 0.1325, 0.6419, 0.1868], ["H", "2i", 0.2677, 0.1704, 0.0979], ["H", "2i", 0.2911, 0.2366, 0.7577], ["H", "2i", 0.3625, 0.8316, 0.6373], ["H", "2i", 0.4738, 0.5898, 0.6231], ["H", "2i", 0.5394, 0.341, 0.0678]], "relaxed_in": "r²SCAN", "starting_structure": "a calculated one from the Open Quantum Materials Database"}, "values": {"bulk_modulus_GPa": 16.1, "shear_modulus_GPa": 6.2, "young_modulus_GPa": 16.4, "poisson_ratio": 0.33, "elastically_stable": true, "elastic_constants_GPa": {"C11": 22.1, "C12": 11.0, "C13": 13.8, "C22": 19.8, "C23": 12.7, "C33": 39.3, "C44": 9.9, "C55": 12.0, "C66": 2.9, "C14": -1.1, "C15": -3.0, "C16": 2.3, "C24": 1.9, "C25": -1.7, "C26": -0.5, "C34": 3.8, "C35": -2.9, "C36": -0.2, "C45": -2.5, "C46": -2.5, "C56": 1.1}, "density_g_per_cm3": 1.07, "hydrostatic_bulk_modulus_GPa": 14.8, "bulk_modulus_bounds_GPa": [14.8, 17.4], "shear_modulus_bounds_GPa": [4.5, 7.9], "universal_anisotropy_index": 3.9, "bulk_over_shear_modulus": 2.6, "young_moduli_along_x_y_z_GPa": [11.6, 12.4, 27.0], "linear_compressibilities_along_x_y_z_per_TPa": [30.9, 30.5, 6.59], "longitudinal_sound_speed_km_per_s": 4.77, "transverse_sound_speed_km_per_s": 2.41, "mean_sound_speed_km_per_s": 2.7, "debye_temperature_K": 390, "minimum_lattice_thermal_conductivity_W_per_m_K": 1.3}, "ground_state": {"method": "r²SCAN", "program": "dft", "energy_above_hull_meV_per_atom": 34, "magnetic_order": "none"}, "notes_on_the_results": {"notes": ["The crystal is so anisotropic that its polycrystal's shear modulus, and what follows from that, is only a rough guide.", "The remaining notes are on the crystal's structure and ground state.", "Learned potentials relaxed some other structures of this formula and put them higher, and DFT didn't calculate them, so one may still be lower."]}, "run_times": {"this_property": ["r²SCAN relaxation in a fixed cell for the elastic constants, 13 runs (32 atoms, 72 k-points): from 10 s (2 steps) to 30 s (6 steps) on 16 vCPUs (AMD EPYC), summing to 4.2 min."]}}